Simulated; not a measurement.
{"formula": "AlAs", "space_group": "F-43m", "property": "the optical frequencies, with the atoms that move in each", "method": {"name": "lattice dynamics at Γ, starting from the crystal as relaxed in PBE+D3", "program": "our DFT code", "run_in": "PBE+D3", "as_run": ["Our DFT code calculated the vibrations at Γ by perturbation theory in PBE+D3, for the relaxed crystal."], "in_general": "The harmonic frequencies at the zone centre of the primitive cell are calculated in the ground state's own method and magnetic order, for a metal or an insulator. They leave out the longitudinal shift, anharmonicity and the rest of the zone, so they can't show that a crystal is stable. Against 15 or more crystals' measurements, r²SCAN's and HSE06's highest frequency was typically 2 or 3% off, more if soft. Our DFT code gives the force constants, or VASP the forces on displaced atoms, from which our own scripts take them. The scripts impose the crystal's symmetry and the acoustic sum rule, and find the modes."}, "notes": ["Our DFT code calculated the vibrations at Γ by perturbation theory in PBE+D3, for the relaxed crystal."], "values": {"lowest_optical_vibration_at_Γ_in_cm⁻¹": 359, "highest_vibration_at_Γ_without_the_longitudinal_shift_in_cm⁻¹": 359}, "structure": {"cell": {"a": 5.665}, "sites": [["Al", "4a", 0, 0, 0], ["As", "4c", 0.25, 0.25, 0.25]], "relaxed_in": "PBE+D3", "starting_structure": "a measured one from the Crystallography Open Database"}, "notes_on_the_results": {"notes": ["Optical vibrations at Γ in cm⁻¹: 359 (×3). Its kinetic energy is 74% Al and 26% As. In a polar crystal these are the transverse frequencies.", "Each element's frequency in cm⁻¹, if one of its atoms moved in every primitive cell, all in step, with the other atoms held, as a root mean square over sites and directions: Al 308 and As 185. The root mean square of all the frequencies at Γ, with the three acoustic ones as zero, is 254 cm⁻¹."]}, "run_times": {"this_calculation": ["Our DFT code, PBE+D3 DFPT Γ-point phonons with their ground state (2 atoms, 7×7×7 k-mesh): 7 s on 4 vCPUs (Intel Xeon)."]}}